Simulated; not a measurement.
{"formula": "V2IrGa", "space_group": "Immm", "property": "Mössbauer parameters", "of": {"nucleus": "193Ir"}, "method": {"name": "r²SCAN", "program": "dft", "known_error": "These runs use the DFT code's usual PAW data, as the ground state did."}, "notes": ["The hyperfine field rests on the calculated magnetic order, leaves out its orbital and dipolar parts, which can be as large, and isn't given as a value. It has hardly been tested at this nucleus, and may be several times off.", "Spin–orbit coupling is left out, which can move the gradients at and beside Ir. In our tests it moved some heavy elements' by next to nothing, and Bi's in Bi₂Se₃ by over half.", "The gradients are those of the magnetic state, whose order, uneven filling of the orbitals or slight distortion can give a site a gradient or an asymmetry that the structure's symmetry forbids.", "The line was fitted to shifts from −2.26 to +0.26 mm/s, so one outside that range may be further off.", "The remaining notes are on the crystal's structure and ground state.", "r²SCAN can give a metal moments that are too large, or that the real one lacks, and can choose the wrong order."], "structure": {"cell": {"a": 3.071, "b": 4.1, "c": 8.687}, "sites": [["V", "4i", 0, 0, 0.2453], ["Ir", "2b", 0, 0.5, 0.5], ["Ga", "2d", 0.5, 0, 0.5]], "relaxed_in": "r²SCAN", "starting_structure": "a calculated one from the Alexandria database"}, "values": {"sites": {"Ir": {"isomer_shift_mm_per_s": 0.32, "quadrupole_splitting_mm_per_s": 5.08, "Vzz_1e21_V_per_m2": 32.1, "asymmetry": 0.39, "Vzz_axis": "along a", "contact_hyperfine_field_T": null}}}, "ground_state": {"method": "r²SCAN", "program": "dft", "energy_above_hull_meV_per_atom": 76, "magnetic_order": "antiferromagnetic"}, "notes_on_the_results": {"notes": ["The parameters are for atoms at rest. Velocities are for the γ ray of 73 keV. The splitting has the sign of eQVzz, for the ground level's tabulated quadrupole moment Q of +751 mb (Stone, IAEA, INDC(NDS)-0833, 2021).", "At Ir the calculation gives a contact hyperfine field of size 14.9 T.", "By Löwdin's projections in the DFT code, Ir's d orbitals hold 8.01 electrons, and dxy + dx²−y² − (dxz + dyz)/2 − dz² is +0.11, with z along the axis of Vzz. These counts move charge from anions to cations, so they compare only between sites with like neighbours, and to about 0.03 electron. A positive imbalance makes Vzz more positive, but uneven p orbitals, which aren't counted, often outweigh it.", "The isomer shift is against Ir metal, from the density at the nucleus by a straight line that is fitted to the measured shifts of 7 sites. So few sites make the known error itself unsure, and five of them are complex ions, which we calculated in salts of our own choice."]}, "run_times": {"this_property": ["r²SCAN single point with electric field gradients (8 atoms, 3,570 k-points, spin-polarised): 3.6 min on 16 vCPUs (Intel Xeon).", "r²SCAN single point with electric field gradients on a coarser k-mesh as a check (8 atoms, 1,650 k-points, spin-polarised): 47 s on 16 vCPUs (Intel Xeon).", "r²SCAN single point (8 atoms, 1,920 k-points, spin-polarised): 31 s on 16 vCPUs (AMD EPYC).", "Together these used 79 vCPU-minutes."]}}